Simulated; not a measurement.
{"formula": "GdTaO4", "space_group": "Cmc2_1", "property": "electric field gradients and quadrupole couplings", "method": {"name": "r²SCAN", "program": "our DFT code", "known_error": "In our tests on 74 crystals, none a known magnet or with a U, 83 quadrupole couplings lay typically 10% from the measured ones, but small ones can be far off, and in four salts with nearly degenerate d orbitals Fe's Mössbauer splittings were mostly 1.6 to 3 times too large."}, "notes": ["The gradients are for atoms at rest. Vzz is the tensor's principal value of largest size. A coupling is the size of eQVzz/h, for the isotope's tabulated quadrupole moment Q (Stone, IAEA, INDC(NDS)-0833, 2021). A site's number counts its element's sites in the structure's order.", "Spin–orbit coupling is left out, which can move the gradients at and beside Gd and Ta. In our tests it moved some heavy elements' by next to nothing, and Bi's in Bi₂Se₃ by over half.", "The gradient at Gd is less sure than the known error says: in our tests on three metals, Gd's was 0.4 to 1.6 times the measured one.", "The gradients are those of the magnetic state, whose order, uneven filling of the orbitals or slight distortion can give a site a gradient or an asymmetry that the structure's symmetry forbids. Where it makes a site's atoms differ, the largest is given. An NQR line leaves out the hyperfine field of that order, which would split it.", "The remaining notes are on the crystal's structure and ground state.", "In a wide-gap oxide of Ti, V, Nb, Ta, Mo or W, the gap in r²SCAN is typically 0 to 15% below the measured edge of absorption, by our tests.", "r²SCAN can choose the wrong magnetic order, or give one to a crystal that really has none."], "caution": "Some of these results are doubtful; see the notes after them.", "structure": {"cell": {"a": 3.88, "b": 14.958, "c": 5.468}, "sites": [["Gd", "4a", 0, 0.1865, 0], ["Ta", "4a", 0, 0.4152, 0.0564], ["O", "4a", 0, 0.0949, 0.6039], ["O", "4a", 0, 0.2995, 0.2739], ["O", "4a", 0, 0.3341, 0.7835], ["O", "4a", 0, 0.473, 0.398]], "relaxed_in": "r²SCAN", "starting_structure": "a calculated one from the Alexandria database"}, "values": {"sites": {"Gd": {"Vzz_1e21_V_per_m2": 26.3, "asymmetry": 0.13, "isotope": "155Gd", "quadrupole_coupling_size_MHz": 808, "highest_NQR_line_MHz": 405}, "Ta": {"Vzz_1e21_V_per_m2": 7.77, "asymmetry": 0.84, "isotope": "181Ta", "quadrupole_coupling_size_MHz": 596, "highest_NQR_line_MHz": 118}, "O1": {"Vzz_1e21_V_per_m2": 2.31, "asymmetry": 0.87, "Vzz_axis": "along a (towards a neighbouring Ta)", "isotope": "17O", "quadrupole_coupling_size_MHz": 1.43, "highest_NQR_line_MHz": 0.386}, "O2": {"Vzz_1e21_V_per_m2": 1.21, "asymmetry": 0.02, "Vzz_axis": "towards a neighbouring Ta", "isotope": "17O", "quadrupole_coupling_size_MHz": 0.748, "highest_NQR_line_MHz": 0.224}, "O3": {"Vzz_1e21_V_per_m2": -0.6, "asymmetry": 0.67, "Vzz_axis": "at 13° to its shortest bond (to Ta)", "isotope": "17O", "quadrupole_coupling_size_MHz": 0.371, "highest_NQR_line_MHz": 0.104}, "O4": {"Vzz_1e21_V_per_m2": 1.17, "asymmetry": 0.79, "Vzz_axis": "towards a neighbouring Ta", "isotope": "17O", "quadrupole_coupling_size_MHz": 0.725, "highest_NQR_line_MHz": 0.199}}}, "ground_state": {"method": "r²SCAN", "program": "our DFT code", "energy_above_hull_meV_per_atom": 70, "magnetic_order": "antiferromagnetic"}, "repeats": [{"of": "a calculation of field gradients", "report": ["Electric field gradients at O, by VASP in r²SCAN, for the crystal at rest. Vzz is the tensor's principal value of largest size, in 10²¹ V/m², and η its asymmetry. C_Q is the size of eQVzz/h, for ¹⁷O, which has spin 5/2 and Q = −25.6 mb. Every atom is held where it was in our DFT code's calculation of the field gradients.", "O1: Vzz = +2.31 along a (towards a neighbouring Ta) and η = 0.87, so ¹⁷O has C_Q = 1.43 MHz and its highest NQR line at 0.386 MHz.", "O2: Vzz = +1.21 towards a neighbouring Ta and η = 0.01, so ¹⁷O has C_Q = 0.750 MHz and its highest NQR line at 0.225 MHz.", "O3: Vzz = −0.63 at 13° to its shortest bond (to Ta) and η = 0.65, so ¹⁷O has C_Q = 0.389 MHz and its highest NQR line at 0.109 MHz.", "O4: Vzz = +1.15 towards a neighbouring Ta and η = 0.83, so ¹⁷O has C_Q = 0.710 MHz and its highest NQR line at 0.193 MHz.", "Of these sites O1 counts, since its gradient is the largest.", "Vzz at other sites: Gd +25.2, Ta +7.81.", "Spin–orbit coupling is left out, which can move the gradients at and beside Gd and Ta.", "In our tests in r²SCAN, gradients of over 10²¹ V/m² differed between the two codes by 2.5% in the median, and by 14% or more at one site in ten.", "The number of sites follows from the structure, which the repeat holds, so it isn't checked."]}], "notes_on_the_results": {"notes": ["By Löwdin's projections, O1's p orbital along the axis of Vzz holds 1.61 electrons, and the two across it 1.69 each on average; O2's p orbital along the axis of Vzz holds 1.66 electrons, and the two across it 1.66 each on average; O4's p orbital along the axis of Vzz holds 1.62 electrons, and the two across it 1.67 each on average. These counts move charge from anions to cations, so they compare only between sites with like neighbours, and to about 0.03 electron. In our tests an imbalance of under 0.2 electron followed the gradient poorly.", "Where the asymmetry is near 1, Vzz's sign and axis say little.", "The remaining notes are on the crystal's structure and ground state.", "The crystal lies 70 meV per atom above another structure of this formula, one from the Materials Project in space group P2/c."]}, "run_times": {"this_property": ["Our DFT code, r²SCAN single point with electric field gradients (12 atoms, 288 k-points, spin-polarised): 42 s on 16 vCPUs (AMD EPYC).", "Our DFT code, r²SCAN single point (12 atoms, 288 k-points, spin-polarised): 48 s on 16 vCPUs (AMD EPYC).", "Together these used 24 vCPU-minutes."]}}